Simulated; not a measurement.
{"formula": "TlInSe2", "space_group": "I4/mcm", "property": "the elastic constants, and the bulk, shear and Young's moduli", "method": {"name": "small strains, starting from the crystal as relaxed in AM05", "program": "VASP 6.6.1", "run_in": "AM05", "as_run": ["VASP strained the relaxed crystal, in AM05."], "by_quantity": ["bulk modulus: AM05, Hill's mean"], "in_general": "The cell is strained slightly along each independent direction, its atoms are relaxed, and the elastic constants are read from the stresses, in the ground state's own method and magnetic order. The moduli are Hill's means for a dense polycrystal at 0 K. They say how a perfect crystal gives at first, and nothing of when it yields or breaks. Our DFT code, VASP or ABINIT gives the forces and stresses, and our own scripts fit the constants to them. Outside our DFT code they also relax the atoms, and they correct VASP's stress for its cutoff."}, "notes": ["VASP strained the relaxed crystal, in AM05."], "structure": {"cell": {"a": 8.087, "c": 6.843}, "sites": [["Tl", "4a", 0, 0, 0.25], ["In", "4b", 0, 0.5, 0.25], ["Se", "8h", 0.1734, 0.6734, 0]], "relaxed_in": "AM05", "starting_structure": "a measured one from the Crystallography Open Database"}, "values": {"bulk_modulus_in_GPa": 25, "shear_modulus_in_GPa": 13, "Young's_modulus_in_GPa": 33}, "notes_on_the_results": {"notes": ["Elastic constants in GPa (atoms relaxed under strains of about 1%, x along a and y in the plane of a and b): C₁₁ = 38.3, C₁₂ = 14.8, C₁₃ = 12.9, C₃₃ = 73.3, C₄₄ = 11.0, C₆₆ = 10.2.", "A polycrystal, by Hill's mean: bulk modulus 24.8 GPa, shear modulus 13.0 GPa, Young's modulus 33.1 GPa, Poisson's ratio 0.28."]}, "run_times": {"this_calculation": ["The learned potential PET-OMat, finite-difference Hessian to precondition DFT's relaxation, 5 runs (8 atoms): 10 to 11 s each on 4 vCPUs (AMD EPYC), summing to 54 s.", "VASP, AM05 relaxation in a fixed cell for the elastic constants, 5 runs (8 atoms, 256 k-points): from 70 s (1 step) to 3.6 min (3 steps) on 16 vCPUs, summing to 14 min.", "Together these used 3.8 vCPU-hours."]}}